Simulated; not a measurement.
{"what": "The least recoil energy that knocks SiCl₂ off a surface, as in sputtering and in the ion step of plasma atomic layer etching", "surface": "a rearranged form of amorphous SiO₂ with OH, then modified (added HCl: 6 in the cell, or 4.1 per nm²)", "kick": "It's given to the group SiCl₂, led by its Si, along the outward normal. All its atoms get the same velocity, whereas a real collision usually hits one. Of a recoil of the Si alone, only 28% would be the motion of the group as a whole, so its threshold could be quite different.", "series": "Other records change the material, its ending, the modifier, its coverage, the kicked atoms or the angle.", "method": "Born–Oppenheimer molecular dynamics in plane-wave PAW DFT, with r²SCAN in VASP, a cutoff of 400 eV and no dipole correction. It has Γ alone, Gaussian smearing of 0.08 eV, whose free energy it follows, and the PAW files Cl, H, O and Si.", "search": "The kicked atoms are given one common velocity, and the rest start still, at 0 K. Velocity Verlet moves them on VASP's forces, with no thermostat and a time step that keeps each move under about 0.1 Å. As bonds stretch, the electrons are solved again from spin-polarised starts, and a lower state is taken. A trial near the threshold then goes back to about where that state became the lower. The energy that it still gains is added to the outward motion of the kicked atoms and their ligands. A trial ends once the leading atom has turned back, or has come clear, with whatever it carries, by 2.5 Å more than the covalent radii's sum and at least 4 Å, or by 0.8 Å less once it's over the whole slab and pulled by under 0.2 eV/Å. One that does neither in 1.6 ps or 700 steps, or that nears the slab's next image, counts as not leaving. One that is clear counts as leaving if it has energy to spare. That is its kinetic energy along the normal, less the binding that remains and the numerical drift of the total energy, of which a hot molecule, or one with atoms that weren't kicked, is charged only its rise's share. The binding comes from the slab and the fragment calculated apart, each neutral and as it stands. Kicks are tried until one that takes it off and one that doesn't lie within 6%. That assumes that a stronger kick never does less, which can fail where the atom runs into others or can take them with it. Where that seemed likely, a weaker kick was tried too.", "limits": "This is one site and one direction, and counts only the first flight. What leaves is taken to be neutral, and the electrons stay in their lowest state that was found. Their total spin is free to change, which a real flight may be too quick for, and would then cost more. There are no vibrations, which would spread the threshold, and no spin–orbit coupling, which would lower it for a heavy open-shell atom. It isn't the ion energy at which sputtering begins, since an ion passes on only part of its energy, and that has to be turned outwards.", "check_against_measurements": "Three thresholds in r²SCAN were checked against electron-beam damage. A threshold's largest part is the energy to free an atom, which was checked by 24 elements' cohesive energies, without zero-point or spin–orbit terms. In r²SCAN those are a mean of 0.36 eV (6%) off, and the differences between elements 0.51 eV (25%), of which 94% have the right sign. The three thresholds meet the marks that were set beforehand, and those differences miss theirs, of 20%. Neither check has a surface of this sort, so it's unchecked.", "slab": "Cl₆H₁₈O₆₀Si₂₉, over 145 Å². The slab was cut from a glass that the learned potential PET-MAD-S 1.6 quenched from the melt, and that r²SCAN+rVV10 relaxed to zero stress. Its lower part is held, and the cut bonds there are capped with H or OH. That potential chose which silanols to condense, and annealed the top, and r²SCAN+rVV10 then chose among several forms. This is one patch of 1.5 nm² of one glass, whose sites differ from each other and from other patches'. It has strained small rings, and hollows about 5 Å deep. All that, and any count in its name, describes the surface as it was first made. A further search with nothing added, on learned potentials and then in DFT, found a rearranged form, which is the start here. Its energy against the first, in eV a cell, is -1.62 in r²SCAN+rVV10, -2.00 in RPBE and -1.62 in rev-vdW-DF2. Back bonds broken: 3 Si–O. New ones: 2 Si–O. A real surface needn't have this form. The modified layer is the lowest, in r²SCAN+rVV10 in our DFT code, of those that learned potentials proposed after 9,464 trial structures. A plasma leaves a layer that is less ordered, and often thicker. Its lattice is r²SCAN+rVV10's, from our DFT code. Its free atoms were relaxed in r²SCAN in VASP, to a largest force of 0.03 eV/Å.", "threshold_in_r²SCAN": {"eV": 23.9, "between_eV": [23.62, 24.4], "found": "where the spare energy vanishes, by interpolation", "the_Si_leaves_just_above_it_as": "SiO"}, "doubts": ["Some of these results are doubtful; see the notes after them."], "the_kicked_atoms": {"about": "In r²SCAN, before the kick. Bonds are judged by distance, up to 1.25 times the covalent radii's sum, but none is counted between a compound's cations, and only one for an H on a non-metal. Bader's charges scatter by about 0.1 e between like atoms.", "kicked_mass_Da": 99.0, "depth_of_the_Si_under_the_highest_atom_Å": 2.29, "bonds_to_the_rest_Å": {"Si–O": [1.61, 1.62]}, "bonds_within_the_group_Å": {"Si–Cl": [2.02, 2.02]}, "Bader_charges_e": {"the_kicked_Si": 3.09, "the_whole_group": 1.61, "mean_of_the_atoms_that_hold_it": {"O": -1.62}}, "the_slab's_gap_on_these_k_points_eV": 6.06}, "frozen_removal_energy": {"about": "The energy to take the kicked atoms far away with every atom frozen, theirs and the slab's, as single points on the r²SCAN structure. The slab and the free atoms are each neutral, and each the lowest that a few starting spins led to. The other methods start from r²SCAN's electronic states, and only rVV10 has long-range dispersion. Nothing relaxes, so it's more than a desorption energy.", "eV": {"r²SCAN": 10.24, "r²SCAN+rVV10": 10.49, "PBEsol": 10.25, "RPBE": 9.07, "HSE06": 10.03}, "the_methods": "agree that it costs energy", "spread_eV": 1.42, "spread_%_of_r²SCAN's": 13.9, "moments_in_r²SCAN_μB": {"free SiCl₂": 0, "the slab that is left": 2.0}}, "trials_in_r²SCAN": [{"kick_eV": 14.63, "outcome": "the Si turned back", "kicked_atoms_that_tore_off_the_Si": ["Cl"], "after_fs": 136, "steps_calculated": 133, "highest_rise_of_the_group's_centre_Å": 2.52, "gained_by_changes_of_spin_state_eV": 0.05, "drift_of_the_total_energy_%_of_the_kick": 1.5}, {"kick_eV": 18.29, "outcome": "the Si turned back", "kicked_atoms_that_tore_off_the_Si": ["Cl₂"], "others_that_flew_clear_and_were_taken_out": ["Cl₂, with 2.73 eV along the normal"], "after_fs": 100, "steps_calculated": 78, "highest_rise_of_the_group's_centre_Å": 3.02, "gained_by_changes_of_spin_state_eV": 0.02, "drift_of_the_total_energy_%_of_the_kick": 0.9}, {"kick_eV": 22.86, "outcome": "the Si turned back", "kicked_atoms_that_tore_off_the_Si": ["Cl₂"], "others_that_flew_clear_and_were_taken_out": ["Cl₂, with 4.86 eV along the normal"], "after_fs": 104, "steps_calculated": 80, "highest_rise_of_the_group's_centre_Å": 3.94, "gained_by_changes_of_spin_state_eV": 0.05, "drift_of_the_total_energy_%_of_the_kick": 0.6}, {"kick_eV": 23.62, "outcome": "SiO comes clear, but would fall back", "kicked_atoms_that_tore_off_the_Si": ["Cl₂"], "others_that_flew_clear_and_were_taken_out": ["Cl₂, with 5.21 eV along the normal"], "after_fs": 159, "steps_calculated": 113, "highest_rise_of_the_group's_centre_Å": 4.32, "kinetic_energy_along_the_normal_eV": 0.02, "binding_that_remains_eV": 0.12, "spare_eV": -0.18, "gained_by_changes_of_spin_state_eV": 0.05, "drift_of_the_total_energy_%_of_the_kick": 0.8}, {"kick_eV": 24.4, "outcome": "SiO leaves", "kicked_atoms_that_tore_off_the_Si": ["Cl₂"], "others_that_flew_clear_and_were_taken_out": ["Cl₂, with 5.62 eV along the normal"], "after_fs": 130, "steps_calculated": 104, "highest_rise_of_the_group's_centre_Å": 4.78, "kinetic_energy_along_the_normal_eV": 0.45, "binding_that_remains_eV": 0.13, "spare_eV": 0.26, "gained_by_changes_of_spin_state_eV": 0.07, "drift_of_the_total_energy_%_of_the_kick": 0.5}, {"kick_eV": 26.05, "outcome": "SiCl₂O leaves", "after_fs": 102, "steps_calculated": 79, "highest_rise_of_the_group's_centre_Å": 4.67, "kinetic_energy_along_the_normal_eV": 7.75, "binding_that_remains_eV": 0.15, "spare_eV": 7.48, "gained_by_changes_of_spin_state_eV": 0.04, "drift_of_the_total_energy_%_of_the_kick": 0.7}, {"kick_eV": 35.43, "outcome": "SiOCl₂ leaves", "after_fs": 86, "steps_calculated": 71, "highest_rise_of_the_group's_centre_Å": 5.29, "kinetic_energy_along_the_normal_eV": 16.51, "binding_that_remains_eV": 0.02, "spare_eV": 16.38, "gained_by_changes_of_spin_state_eV": 0.04, "drift_of_the_total_energy_%_of_the_kick": 0.4}], "the_slowest_flight_that_left": {"about": "In r²SCAN, after the kick of 24.4 eV. The rise, the kinetic energy and the pull are along the normal, for the centre of mass of the kicked atoms with any ligands that hung on them, less any that have broken away. Their moment is that within the PAW spheres, which hold only part of it.", "columns": ["fs", "rise_Å", "kinetic_energy_eV", "the_cell's_potential_energy_eV", "pull_back_eV_per_Å", "moment_μB"], "rows": [[7.84, 0.53, 21.83, 2.25, 7.64, 0.0], [15.82, 1.03, 17.7, 4.92, 8.73, 0.0], [25.54, 1.56, 13.09, 7.62, 8.39, 0.0], [35.95, 2.04, 9.79, 10.57, 4.04, 0.0], [47.95, 2.55, 8.33, 12.92, 4.33, 0.1], [61.45, 3.05, 5.85, 14.59, 4.97, 1.3], [76.45, 3.53, 5.36, 16.04, -3.02, 0.31], [91.45, 4.01, 4.8, 15.69, 2.77, 0.0], [107.95, 4.5, 4.79, 15.39, -0.6, 0.0]], "hardest_pull_eV_per_Å": 8.76, "at_a_rise_of_Å": 1.1, "as_SiO_comes_clear": {"angle_from_the_normal_deg": 10, "kinetic_energy_of_its_sideways_motion_eV": 0.01, "kinetic_energy_of_its_rotation_and_vibration_eV": 0.34, "kinetic_energy_of_the_slab_eV": 2.51, "largest_move_of_an_atom_of_the_slab_Å": 0.76}}, "tests_of_the_method": {"The frozen removal energy in r²SCAN on a shifted 2×2 mesh": {"eV": 10.24, "difference_eV": 0.0, "difference_%": 0.0}, "The frozen removal energy in r²SCAN with harder or semicore PAW files at 600 eV": {"eV": 10.19, "difference_eV": -0.05, "difference_%": -0.5}, "The whole search in PBEsol, on the slab relaxed in it at the same lattice": {"eV": 23.06, "difference_eV": -0.87, "difference_%": -3.6, "between_eV": [22.59, 23.54]}, "The whole search in RPBE, on the slab relaxed in it at the same lattice": {"eV": 20.14, "difference_eV": -3.8, "difference_%": -15.9, "between_eV": [19.94, 20.18]}}, "structure": {"about": "In Å, with atoms counted from 0.", "cell": [[12.048, 0.0, 0.0], [-0.184, 12.041, 0.0], [0.0, 0.0, 26.7]], "symbols": ["O", "Si", "Si", "Si", "O", "Si", "O", "O", "O", "O", "O", "O", "O", "O", "O", "O", "Si", "Si", "Si", "Si", "Si", "O", "O", "O", "O", "O", "H", "H", "O", "O", "H", "H", "H", "H", "Si", "Si", "O", "O", "O", "O", "O", "Si", "O", "O", "O", "O", "Si", "Si", "O", "Si", "Si", "O", "O", "O", "Si", "O", "O", "Si", "O", "O", "Si", "O", "Si", "Si", "Si", "O", "Si", "O", "O", "O", "O", "O", "O", "O", "O", "O", "O", "Si", "O", "O", "Si", "Si", "O", "O", "Si", "O", "Si", "Si", "O", "O", "O", "O", "O", "O", "H", "H", "H", "H", "Cl", "H", "Cl", "H", "H", "H", "Cl", "H", "H", "H", "O", "Cl", "Cl", "H", "Cl"], "positions": [[8.161, 3.645, 3.092], [6.606, 3.958, 3.436], [6.571, 8.685, 3.449], [0.771, 0.764, 3.654], [7.192, 10.182, 3.744], [9.444, 3.98, 4.027], [5.076, 8.57, 4.086], [7.549, 7.546, 4.092], [5.941, 2.668, 4.148], [2.237, 0.405, 4.21], [6.488, 5.182, 4.481], [9.145, 0.083, 4.704], [11.695, 0.874, 4.784], [9.067, 5.368, 4.81], [3.884, 10.753, 4.875], [9.703, 2.679, 4.951], [7.654, 6.183, 4.968], [7.948, 10.878, 5.0], [10.2, 1.178, 5.301], [4.285, 9.267, 5.312], [3.326, 0.06, 5.346], [8.806, 9.659, 5.647], [2.968, 8.441, 5.835], [6.863, 11.426, 6.101], [5.329, 9.28, 6.562], [2.308, 11.819, 6.685], [5.891, 4.253, 2.189], [6.495, 8.504, 2.0], [0.771, 2.226, 2.933], [0.269, 11.59, 2.618], [10.634, 4.226, 3.212], [2.94, 4.14, 3.884], [1.397, 2.37, 2.221], [11.44, 11.547, 2.236], [2.845, 4.263, 5.329], [5.275, 2.547, 5.618], [4.437, 1.177, 5.638], [2.691, 5.843, 5.581], [4.244, 3.741, 5.966], [1.618, 3.462, 6.047], [7.476, 6.425, 6.551], [3.0, 7.017, 6.618], [6.468, 2.615, 6.687], [10.23, 1.097, 6.915], [4.505, 6.895, 7.232], [11.483, 3.325, 7.565], [1.052, 3.242, 7.559], [6.969, 11.537, 7.722], [8.847, 3.184, 7.808], [10.242, 2.364, 7.942], [7.388, 2.504, 7.995], [1.954, 6.939, 7.84], [7.687, 0.93, 8.239], [8.074, 10.422, 8.116], [2.055, 0.274, 8.148], [1.508, 1.792, 8.105], [0.732, 11.32, 8.684], [11.476, 10.432, 8.955], [5.543, 11.362, 8.463], [3.139, 12.25, 9.131], [1.831, 5.897, 9.086], [12.59, 6.415, 9.901], [4.6, 11.887, 9.685], [10.406, 0.66, 10.586], [1.66, 8.663, 12.432], [5.395, 1.134, 10.412], [11.751, 7.672, 10.45], [3.143, 5.904, 10.033], [2.62, 8.823, 11.134], [11.88, 8.983, 9.524], [1.621, 4.392, 8.53], [8.948, 0.572, 11.319], [4.485, 10.691, 10.772], [7.633, 8.747, 11.74], [10.564, 11.22, 10.053], [7.184, 2.565, 11.721], [10.415, 1.761, 9.425], [9.188, 9.602, 7.247], [10.645, 10.212, 7.577], [9.156, 8.063, 7.724], [5.191, 8.242, 7.839], [7.909, 7.062, 7.961], [6.619, 7.896, 8.491], [4.217, 8.807, 9.007], [4.105, 9.131, 10.586], [10.218, 7.2, 10.554], [9.178, 5.964, 10.475], [5.951, 2.633, 10.638], [8.233, 6.323, 11.764], [5.198, 8.309, 11.478], [8.344, 6.002, 9.088], [6.621, 3.144, 9.253], [9.848, 4.497, 10.541], [0.251, 8.061, 11.932], [4.951, 4.304, 11.758], [10.417, 4.243, 11.274], [6.978, 2.614, 12.679], [7.983, 7.777, 11.861], [2.486, 7.41, 13.776], [3.617, 5.072, 10.207], [11.784, 1.261, 11.953], [8.365, 1.37, 11.442], [7.915, 9.387, 12.449], [8.775, -0.321, 12.543], [1.371, 10.467, 13.288], [7.411, 5.865, 12.079], [6.603, 8.67, 11.656], [5.038, 7.428, 11.893], [4.75, 3.621, 11.068], [8.622, -1.12, 13.637], [6.424, 3.004, 14.72], [6.058, 4.16, 14.175], [5.608, 5.73, 13.011]], "held_atoms": [0, 1, 2, 3, 4, 5, 6, 7, 8, 9, 10, 11, 12, 13, 14, 15, 16, 17, 18, 19, 20, 21, 22, 23, 24, 25, 26, 27, 28, 29, 30, 31, 32, 33], "kicked_atoms": [64, 98, 104], "direction_of_the_kick": [0, 0, 1], "moves_of_over_0.2_Å_by_the_end_of_the_trial_at_24.4_eV": {"O 37": [0.01, 0.08, 0.21], "O 39": [0.09, 0.23, 0.32], "Si 41": [-0.06, 0.13, 0.17], "O 44": [-0.14, 0.19, 0.29], "Si 46": [-0.03, 0.08, 0.23], "O 51": [-0.07, 0.05, 0.18], "O 53": [0.22, 0.16, -0.02], "Si 57": [0.04, 0.08, 0.3], "Si 60": [0.19, 0.0, 0.16], "O 61": [0.5, 0.25, 0.46], "Si 64": [-0.25, -0.2, 2.99], "Si 66": [0.26, 0.07, 0.16], "O 67": [0.36, -0.27, -0.26], "O 68": [0.34, -0.2, 0.31], "O 69": [0.15, 0.27, 0.7], "O 70": [-0.28, 0.06, 0.39], "O 71": [-0.04, 0.17, 0.1], "O 72": [0.33, 0.05, 0.25], "O 73": [0.44, 0.24, -0.15], "O 78": [0.1, -0.36, 0.4], "O 79": [-0.05, -0.05, -0.19], "O 83": [0.19, 0.26, 0.16], "Si 84": [0.14, 0.05, 0.25], "O 85": [0.32, 0.09, 0.4], "Si 86": [0.15, 0.16, 0.28], "O 88": [0.31, -0.14, 0.4], "O 89": [0.48, 0.15, 0.06], "O 90": [0.07, 0.39, 0.35], "O 92": [0.31, 0.26, 0.0], "O 93": [-0.22, 0.03, 3.56], "H 95": [0.25, 0.15, 0.0], "H 97": [0.41, 0.42, 0.22], "Cl 98": [-0.8, 0.02, 5.52], "H 99": [0.23, -0.28, -0.06], "H 102": [0.37, 0.36, -0.27], "H 103": [0.0, 0.19, 0.28], "Cl 104": [-0.43, -1.07, 5.76], "H 105": [0.23, -0.02, 0.29], "H 107": [0.51, 0.14, 0.07], "Cl 109": [0.05, 0.15, 0.21]}}, "notes_on_the_results": {"doubts": ["A kick of 14.63 eV already tears Cl off the Si, which stays. So the kick that the Si needs doesn't show how strongly it's held."]}, "run_times": ["r²SCAN relaxation in VASP (113 atoms): 622 s on 32 vCPUs (AMD EPYC).", "single point in VASP (r²SCAN), 10 runs (109 to 113 atoms): 131 to 885 s each on 32 vCPUs (AMD EPYC, Intel Xeon).", "single points of a free atom or molecule in VASP, in several spin states (r²SCAN), 6 runs (2 to 4 atoms): 30 to 115 s each on 16 vCPUs (AMD EPYC, Intel Xeon).", "a leg of a r²SCAN trajectory in VASP, 19 runs (113 atoms): 1,345 to 5,904 s each on 32 vCPUs (AMD EPYC, Intel Xeon).", "PBEsol relaxation in VASP (113 atoms): 448 s on 32 vCPUs (AMD EPYC).", "a leg of a PBEsol trajectory in VASP, 6 runs (113 atoms): 113 to 4,553 s each on 32 vCPUs (AMD EPYC, Intel Xeon).", "single point in VASP (PBEsol), 2 runs (109 atoms): 158 to 218 s each on 32 vCPUs (AMD EPYC).", "single points of a free atom or molecule in VASP, in several spin states (PBEsol), 2 runs (2 to 4 atoms): 47 s each on 16 vCPUs (AMD EPYC).", "RPBE relaxation in VASP (113 atoms): 481 s on 32 vCPUs (Intel Xeon).", "a leg of a RPBE trajectory in VASP, 9 runs (113 atoms): 102 to 4,533 s each on 32 vCPUs (AMD EPYC, Intel Xeon).", "single point in VASP (RPBE), 4 runs (109 atoms): 129 to 185 s each on 32 vCPUs (AMD EPYC).", "single points of a free atom or molecule in VASP, in several spin states (RPBE), 4 runs (2 to 4 atoms): 30 to 64 s each on 16 vCPUs (AMD EPYC, Intel Xeon).", "single points in VASP (r²SCAN, r²SCAN+rVV10, PBEsol, RPBE), 2 runs (110 to 113 atoms): 194 to 619 s each on 32 vCPUs (AMD EPYC).", "single points of a free atom or molecule in VASP, in several spin states (r²SCAN, r²SCAN+rVV10, PBEsol, RPBE) (3 atoms): 55 s on 16 vCPUs (AMD EPYC).", "r²SCAN single point in VASP, with Bader's charges by critic2 (113 atoms): 111 s on 32 vCPUs (Intel Xeon).", "single points in VASP (r²SCAN, HSE06), 2 runs (110 to 113 atoms): 444 to 655 s each on 32 vCPUs (AMD EPYC).", "single points of a free atom or molecule in VASP, in several spin states (r²SCAN, HSE06) (3 atoms): 61 s on 16 vCPUs (AMD EPYC)."]}